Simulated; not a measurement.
{"formula": "YTiSi3", "space_group": "P6_3/mmc", "property": "plasma frequency and Fermi velocity", "method": {"name": "r²SCAN", "program": "The DFT code and BoltzTraP2 26.3.1", "known_error": "In our tests on 28 metals, its plasma frequencies missed the measured ones by 13% in the median and were mostly too high, most of all in the magnets Fe and FeSn, at 1.7 and 2.6 times the measured."}, "notes": ["BoltzTraP2 interpolated the bands from 1547 irreducible k-points. The sums over the Fermi surface are at 300 K, without spin–orbit coupling. The plasma frequency is Drude's, unscreened. All electrons are taken to have one mean free path λ, which isn't calculated. Correlations that make electrons heavier are left out."], "structure": {"cell": {"a": 6.032, "c": 5.733}, "sites": [["Y", "2c", "1/3", "2/3", 0.25], ["Ti", "2a", 0, 0, 0], ["Si", "6h", 0.7981, 0.5962, 0.25]], "relaxed_in": "r²SCAN", "starting_structure": "a calculated one from the Alexandria database"}, "values": {"plasma_frequency_eV": 3.21, "rms_fermi_velocity_1e5_m_per_s": 5.4, "resistivity_times_mean_free_path_1e-16_ohm_m2": 27.8, "lowest_plasma_frequency_eV": 3.12, "highest_plasma_frequency_eV": 3.39, "resistivity_times_mean_free_path_along_best_axis_1e-16_ohm_m2": 26.3, "resistivity_times_mean_free_path_along_worst_axis_1e-16_ohm_m2": 28.6}, "ground_state": {"method": "r²SCAN", "program": "dft", "energy_above_hull_meV_per_atom": 73, "magnetic_order": "none"}, "notes_on_the_results": {"notes": ["The plasma frequency is 3.12 eV in the ab plane and 3.39 along c, with a root mean square of 3.21. On their own k-mesh, these sums have 0.24 states per eV and atom at the Fermi level.", "The resistivity times λ is 28.6 × 10⁻¹⁶ Ω m² in the ab plane and 26.3 along c, with a harmonic mean of 27.8."]}, "run_times": {"this_property": ["r²SCAN single point with band energies (10 atoms, 7×7×7 k-mesh, bands at 50 k-points): 13 s on 4 vCPUs (AMD EPYC).", "r²SCAN single point with band energies, 8 runs (10 atoms, 7×7×7 k-mesh): from 5 s (bands at 112 k-points) to 20 s (bands at 1,547 k-points) on 16 vCPUs, summing to 77 s.", "BoltzTraP2, band interpolation and Boltzmann transport, 5 runs (10 atoms, 4 bands): from 5 s (50 irreducible k-points) to 32 s (1,547 irreducible k-points) on 4 vCPUs (AMD EPYC), summing to 62 s.", "Together these used 26 vCPU-minutes."]}}